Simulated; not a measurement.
{"formula": "VO", "space_group": "Pmmn", "property": "relaxed structure and ground state", "method": {"name": "r²SCAN", "program": "dft", "in_general": "The crystal is relaxed with density functional theory in a plane-wave PAW code, using r²SCAN, a meta-GGA functional, with spin. DFT starts from a learned potential's guess (PET-MAD or PET-OMat) where that lies near the starting structure, and from the starting structure too where the guess goes far. A few collinear magnetic orders are tried wherever a moment survives, and the relaxation keeps the starting symmetry unless such an order lowers it. All this is at 0 K, for perfectly ordered crystals, without zero-point energy, spin–orbit coupling, a Hubbard U or long-range dispersion forces.", "caveats": ["Real VO has many of both its V and its O sites empty. This is the ideal structure, with none empty."]}, "values": {"volume_Å3_per_atom": 9.72, "density_g_per_cm3": 5.72, "formation_energy_eV_per_atom": -2.228, "cohesive_energy_eV_per_atom": 5.98, "band_gap_eV": 1.57, "least_direct_gap_eV": 1.9, "magnetic_order": "antiferromagnetic", "net_spin_moment_μB_per_formula_unit": 0.0, "largest_atomic_spin_moment_μB": 2.05}, "structure": {"origin_choice": 2, "cell": {"a": 3.151, "b": 4.243, "c": 2.908}, "sites": [["V", "2a", 0.25, 0.25, 0.2045], ["O", "2b", 0.25, 0.75, 0.2907]], "relaxed_in": "r²SCAN", "starting_structure": "a calculated one from the Materials Project", "before_relaxation": {"space_group": "Fm-3m", "cell": {"a": 4.419}, "sites": [["V", "4a", 0, 0, 0], ["O", "4b", 0.5, 0.5, 0.5]]}}, "notes_on_the_results": {"notes": ["Relaxed VO: space group Pmmn, 4 atoms in the primitive cell, 9.72 Å³ per atom, 5.72 g/cm³", "The crystal began in space group Fm-3m with 2 atoms in the primitive cell, and lost some of that symmetry.", "Neighbours: V has 6 O (2 at 2.13, 2 at 2.14 and 2 at 2.15 Å) [VO₆ octahedron, angles 85 to 95°]. O has 6 V (2 at 2.13, 2 at 2.14 and 2 at 2.15 Å). The shortest V–V distance is 2.90 Å.", "Formation energy: −2.228 eV per atom, from bcc V (space group Im-3m) and O₂ molecules.", "Cohesive energy: 5.98 eV per atom, from free atoms. The elements' own are V 4.67, O 2.84. The calculated values leave out spin–orbit coupling, which lowers the cohesive energy of this crystal by 0.02 eV per atom, to 5.96. That estimate has only the changes in the elements' own cohesive energies.", "Magnetism: antiferromagnetic, with no net moment. Spins are opposed in all of the V–V pairs at 2.90 Å and in none at 3.15 Å. The spins form (001) layers 1.2 to 1.7 Å apart, two up and two down. In the usual cubic axes of the undistorted crystal, they are (110) layers. The pairs that O bridges at over 140° are V–O–V at 4.24 Å (167°), all parallel; and V–O–V at 4.29 Å (179°), all opposed. The moments within atomic spheres, whose radii are about 0.4 of each atom's shortest bond and so grow with it, are V ±2.05 μB.", "This is the lowest state found from nine collinear starts. On the structure relaxed from parallel spins, rougher runs with fewer k-points give the states these energies in meV per V, by the share of V–V pairs that are opposed: 2/3 at 3.09 Å and 1/3 at 4.37 Å, −379; 2/3 at 3.09 Å and none at 4.37 Å, −350; 7/12 at 3.09 Å and half at 4.37 Å, −339; this order (half at 3.09 Å and 2/3 at 4.37 Å), −316; half at 3.09 Å and all at 4.37 Å, −313; parallel, 0. With each relaxed and with the full k-points, this state lies 455 meV per V below parallel spins. The order that is lowest in the list was relaxed too, and ended clearly higher. The list leaves out further states, from −215 up. In the list, the state at 0 is a metal.", "Band gap (r²SCAN): 1.57 eV, indirect. The least direct gap is 1.90 eV. That is in the zone of the magnetic cell, which is twice as large as the crystal's primitive cell and folds its bands."]}, "run_times": {"this_calculation": ["The learned potential PET-OMat, first guess at the structure, which DFT may not use (2 atoms): 6 s on 4 vCPUs (AMD EPYC).", "r²SCAN single point, 14 runs: from 1 s (2 atoms, 10×10×10 k-mesh, light settings) to 36 s (8 atoms, 432 k-points, spin-polarised) on 4 vCPUs (Intel Xeon), summing to 1.9 min.", "r²SCAN relaxation, 8 runs (spin-polarised): from 3 s (4 atoms, 196 k-points, 2 steps) to 44 s (2 atoms, 21×21×21 k-mesh, 5 steps) on 4 vCPUs (Intel Xeon), summing to 2.1 min.", "r²SCAN relaxation, 3 runs (8 atoms, spin-polarised): from 9 s (432 k-points, 3 steps) to 21 s (120 k-points, 7 steps) on 16 vCPUs (AMD EPYC), summing to 41 s.", "r²SCAN single point with band energies (8 atoms, 432 k-points, bands at 150 k-points, spin-polarised): 11 s on 16 vCPUs (Intel Xeon).", "r²SCAN single point with band energies, 2 runs (8 atoms, 432 k-points, spin-polarised): 21 s (bands at 7 k-points) and 43 s (bands at 35 k-points) on 4 vCPUs (Intel Xeon).", "Together these used 35 vCPU-minutes."]}}